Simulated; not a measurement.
{"formula": "SrCaGe2O6", "space_group": "C2/c", "property": "band gap", "method": {"name": "HSE06, without phonons or spin–orbit coupling, but for the values that name the coupling", "program": "dft"}, "notes": ["Coordinates of k are in the reciprocal axes of the conventional cell."], "values": {"band_gap_eV": 4.72, "gap_type": "indirect", "valence_top_at": "zone-boundary point k = (0, 1, 0)", "conduction_bottom_at": "Γ", "least_direct_gap_eV": 4.84, "least_direct_gap_at": "Γ", "band_gap_with_spin_orbit_eV": 4.72}, "structure": {"cell": {"a": 10.411, "b": 10.349, "c": 5.386, "beta": 98.54}, "sites": [["Sr", "4e", 0, 0.1025, 0.25], ["Ca", "4e", 0, 0.6972, 0.25], ["Ge", "8f", 0.2086, 0.4114, 0.273], ["O", "8f", 0.1213, 0.2848, 0.1356], ["O", "8f", 0.1241, 0.1035, 0.6796], ["O", "8f", 0.1575, 0.4486, 0.575]], "relaxed_in": "r²SCAN", "starting_structure": "a calculated one from the Alexandria database"}, "ground_state": {"method": "r²SCAN", "program": "dft", "energy_above_hull_meV_per_atom": 63, "band_gap_eV": 3.61, "magnetic_order": "none"}, "notes_on_the_results": {"notes": ["Spin–orbit coupling doesn't change the gap in r²SCAN on this structure, and so is taken not to change HSE06's."], "on_the_method": {"known_error": "In our tests on crystals other than halides to which it gave 4 to 6 eV, HSE06 missed 14 measured band gaps by 0.4 eV on average, nearly always too narrow, and 28 edges of absorption by as much, either way."}}, "run_times": {"this_property": ["HSE06 single point with band energies (20 atoms, 24 k-points, bands at 3 k-points): 29 s on 16 vCPUs (AMD EPYC).", "r²SCAN+SOC single point with band energies (20 atoms, 30 k-points, with a search for the band edges over many further k-points): 22 s on 16 vCPUs (AMD EPYC).", "Together these used 14 vCPU-minutes.", "Of these, the runs added for a study of the band edges with spin–orbit coupling (methods run: r²SCAN+SOC) used 5.9 vCPU-minutes.", "A calculation may also rest on runs that weren't added for it."]}}